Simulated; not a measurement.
{"formula": "Cs2Ac2HfSe6", "space_group": "C2/m", "property": "Bader charges", "method": {"name": "r²SCAN+rVV10, with Bader's analysis of the density", "program": "our DFT code", "known_error": "In our tests on over 100 crystals, our DFT code's and VASP's mean charges of an element differed by 0.01 e in the median, and by about 0.3 e at most, in perchlorates, where our DFT code's match a calculation with all the electrons."}, "notes": ["A Bader charge is not an oxidation state: in a salt it's usually smaller, and in an alloy it also counts how the atoms share the space.", "Our own script averages the atoms' charges, and gives any maximum of the density on a bond between two like atoms of a non-metal or metalloid to those atoms.", "The values leave out spin–orbit coupling.", "The remaining notes are on the crystal's structure and ground state.", "The gap in r²SCAN+rVV10 is typically 20 to 30% too narrow, by our tests.", "With spin–orbit coupling a gap in r²SCAN+rVV10 is usually too narrow, so it needn't be nearer the real one than the gap without."], "structure": {"cell": {"a": 7.583, "b": 12.907, "c": 8.809, "beta": 107.34}, "sites": [["Cs", "4g", 0, 0.1748, 0], ["Ac", "4h", 0, 0.334, 0.5], ["Hf", "2c", 0, 0, 0.5], ["Se", "4i", 0.2261, 0, 0.3131], ["Se", "8j", 0.214, 0.1478, 0.6878]], "relaxed_in": "r²SCAN+rVV10", "starting_structure": "a calculated one from the Alexandria database"}, "values": {"mean_charges_e": {"Cs": 0.8, "Ac": 1.99, "Hf": 2.15, "Se": -1.29}, "mean_basin_volumes_Å3": {"Cs": 39.7, "Ac": 26.1, "Hf": 13.7, "Se": 40.2}}, "ground_state": {"method": "r²SCAN+rVV10", "program": "our DFT code", "energy_above_hull_meV_per_atom": 65, "magnetic_order": "none"}, "notes_on_the_results": {"notes": ["The basins leave out 6% of the cell, where the density is under 0.001 electrons per bohr³."]}, "run_times": {"this_property": ["Our DFT code, r²SCAN+rVV10 single point with Bader charges (11 atoms, 100 k-points): 33 s on 16 vCPUs (Intel Xeon)."]}}